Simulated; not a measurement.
{"material": "amorphous SiO₂/largely crystalline HfO₂ with an oxide layer of 75% Y and 25% Li", "family": "dipole layers between amorphous silica and largely crystalline hafnia", "design": {"dopant": "Li", "codopant": "Y", "share": 75}, "added_cations_1e14_per_cm2": {"Li": 1.81, "Y": 5.44}, "method": "Learned potentials made this structure. NEP89 quenched the two films, and PET-MAD relaxed them, and then, with every mass set to 25 u, melted the middle of the stack at 5000 K, held it at 3200 K for 4.5 ps, cooled it to 1400 K in 9 ps and then to 100 K, and relaxed it. r²SCAN at 500 eV (PAW, Γ point, dipole correction) then relaxed it for up to 12 steps, towards 0.12 eV/Å. Atoms tagged 0 stayed where the potentials put them, and those tagged 2 moved as one body. The undoped stacks' and crystalline oxides' values were calculated beforehand in the DFT code, with the same PAW files. A threshold shift is the vacuum step of a blank, which is the same stack with a layer of HfO₂, less this stack's.", "check_against_measurements": "This method missed its check: for six elements, differences between mean shifts were 0.32 V off, where 0.25 was allowed and predicting no change gives 0.44. That supports a large change's direction, and not its size. The other quantities are unchecked. No measured shift was compared for Li. Measured with Y alone, in other stacks: −0.14 V for 0.1 nm of its oxide, and −0.22 V for 0.7 nm (Zheng et al., IEEE Transactions on Electron Devices, 2022).", "limits": "There is no silicon channel, gate metal or fixed charge, and the layer was put at the interface by hand. The potentials have no explicit long-range electrostatics. PET-MAD's energies favour large dipoles more than r²SCAN's do, so it probably exaggerates differences between layers. The slab's free faces can set its gap. The melt's height is fixed by an assumed volume for each oxide, which the added thickness mostly repeats.", "note": "This is one small glass. Its step scatters from glass to glass by 0.6 to 1.2 V, depending on the layer, so only the mean of many is a prediction. A state's shares are as the DFT code divides it among the atoms, and another division would give other shares.", "zero_of_the_shifts": "The blank only adds HfO₂ to HfO₂, which should shift nothing, yet its vacuum step lies 0.26 ± 0.05 V from that of the stack with no layer, for an unknown cause. So the zero of these shifts is unsure by about that much, and those from the blank were mostly more negative than the measured ones.", "threshold_shift_of_all_cells_V": {"mean": -0.529, "standard_error": 0.073, "cells": 128, "mean_from_the_stack_with_no_layer": -0.265}, "r2SCAN": {"vacuum_step_hafnia_less_silica_eV": 0.934, "slab_gap_eV": 2.858, "highest_filled_state_shares": {"O": 0.94, "Si": 0.0, "Hf": 0.04, "Y": 0.01, "Li": 0.01}, "lowest_empty_state_shares": {"O": 0.67, "Si": 0.3, "Hf": 0.0, "Y": 0.01, "Li": 0.02}, "threshold_shift_V": -1.91, "largest_force_left_eV_per_angstrom": 0.473, "dopants": {"Li": {"effective_coordination_number": 2.33, "oxygen_bond_angstrom": 1.906, "share_of_its_oxygens_on_Si": 0.4, "share_of_its_oxygens_on_Hf": 0.6}, "Y": {"effective_coordination_number": 5.29, "oxygen_bond_angstrom": 2.27, "share_of_its_oxygens_on_Si": 0.24, "share_of_its_oxygens_on_Hf": 0.76}}, "Si_O_Si_bridges": 45, "oxygens_on_one_Si": 6, "O_O_bonds": 0}, "structure_from_the_learned_potentials": {"cell_angstrom": [10.5, 10.5, 29.0], "elements": "O O O O O O Si O Si Si Si O O O O O Si Si Si O O O O O O Si Si Si O O O Si O O O O Si O O O O Si O O O O Si Si O O Si Si O O Si O O O O O Si Si Si Si O O O Si O O O Si O O Hf O O Hf O Hf O O O Hf O Hf O O O O Hf O Hf Hf Hf Hf O O O O O O Hf O O O Hf O Hf O O O O Hf O O Hf Hf O O O Hf O O Hf O Hf O O O Hf Hf O O O Hf Hf O O O O Hf O O O O Y O Y O Li Y O O O O Y Li Y O O Y", "tags": "101110011011010001010010011000100001011110010000100011110011111001010101211122122221221112212111211211222111121122221212211221122111221221112221111111111111111111", "positions_angstrom": [[8.083, 2.616, 9.942], [5.072, 6.774, 6.549], [5.976, 5.624, 9.638], [7.877, 4.409, 11.727], [0.469, 8.335, 12.143], [7.881, 7.636, 6.211], [1.552, 8.604, 6.554], [5.773, 8.01, 10.855], [4.4, 5.282, 9.788], [4.148, 9.952, 6.386], [7.962, 0.149, 11.783], [3.686, 6.503, 10.554], [2.979, 3.093, 6.456], [4.798, 2.685, 13.357], [3.766, 5.393, 8.278], [9.77, 1.144, 8.643], [4.413, 2.364, 6.687], [4.283, 7.726, 11.411], [8.202, 1.289, 9.047], [4.283, 4.009, 10.808], [1.189, 4.68, 8.038], [5.832, 3.13, 6.379], [1.668, 0.217, 12.154], [2.469, 7.542, 7.418], [9.342, 5.638, 5.49], [0.713, 6.804, 11.668], [3.292, 10.424, 11.735], [9.357, 4.074, 5.937], [6.7, 7.83, 8.403], [0.802, 9.751, 7.418], [0.972, 6.608, 10.064], [0.252, 5.694, 8.899], [4.373, 0.968, 5.839], [9.897, 6.681, 7.898], [2.63, 5.498, 5.955], [8.089, 6.83, 10.45], [3.447, 0.871, 8.84], [9.974, 2.776, 11.955], [0.55, 9.812, 9.963], [7.591, 1.704, 12.299], [9.874, 6.03, 12.131], [7.42, 2.819, 6.659], [1.883, 1.278, 8.657], [2.342, 2.929, 12.098], [0.444, 3.66, 5.849], [4.423, 2.023, 8.276], [1.805, 4.212, 6.581], [0.62, 0.262, 8.657], [7.192, 9.759, 12.817], [3.784, 10.035, 7.979], [9.432, 7.019, 6.358], [6.34, 7.835, 6.826], [3.226, 8.912, 11.15], [9.737, 4.813, 9.84], [6.629, 7.098, 9.821], [1.867, 6.199, 12.561], [8.34, 2.939, 5.251], [7.462, 1.465, 7.592], [4.251, 7.318, 12.971], [3.714, 0.795, 10.433], [3.815, 3.524, 12.337], [8.82, 5.518, 11.028], [3.133, 6.279, 13.546], [3.541, 6.37, 7.004], [8.438, 3.956, 7.335], [7.812, 0.092, 10.133], [2.795, 9.296, 5.681], [8.429, 2.893, 11.511], [5.598, 9.187, 6.261], [9.59, 10.47, 12.16], [0.24, 7.899, 5.815], [0.443, 9.814, 11.544], [7.761, 3.113, 21.731], [3.601, 6.66, 18.107], [2.232, 6.737, 19.611], [7.772, 3.324, 17.662], [7.761, 10.114, 21.731], [3.922, 1.36, 22.228], [8.221, 1.343, 19.609], [1.257, 6.609, 23.323], [7.805, 1.362, 23.688], [10.289, 6.611, 21.929], [10.288, 3.11, 21.931], [7.269, 3.34, 19.601], [2.552, 4.859, 23.699], [1.258, 3.109, 23.324], [3.923, 5.099, 20.16], [3.644, 1.233, 20.02], [6.027, 7.282, 17.575], [7.804, 4.861, 23.686], [6.512, 3.108, 23.318], [3.764, 8.068, 20.174], [9.175, 4.86, 22.215], [2.98, 3.296, 19.604], [4.289, 7.024, 16.337], [7.564, 9.758, 19.688], [0.111, 1.359, 23.744], [10.314, 3.264, 17.231], [7.752, 7.874, 15.416], [5.365, 1.358, 23.749], [8.378, 9.433, 17.812], [2.926, 0.223, 17.71], [1.258, 10.108, 23.324], [0.11, 4.86, 23.745], [2.511, 6.613, 21.742], [6.521, 5.202, 19.161], [4.098, 3.443, 15.441], [9.055, 4.495, 20.051], [6.704, 9.025, 16.594], [10.287, 10.109, 21.932], [4.176, 0.048, 13.008], [8.973, 6.335, 17.818], [5.036, 10.109, 21.936], [6.511, 6.608, 23.317], [2.552, 1.362, 23.7], [5.364, 8.358, 23.749], [5.313, 6.796, 19.556], [9.175, 1.36, 22.216], [1.398, 2.048, 19.277], [2.51, 3.114, 21.74], [7.762, 6.613, 21.731], [10.238, 4.818, 18.503], [5.087, 1.79, 15.964], [2.552, 8.362, 23.697], [3.924, 8.359, 22.226], [6.364, 8.318, 20.099], [10.09, 8.178, 18.148], [5.364, 4.859, 23.749], [7.804, 8.361, 23.685], [4.878, 8.855, 15.761], [1.899, 0.065, 19.463], [4.693, 1.257, 18.009], [0.11, 8.358, 23.746], [5.036, 3.109, 21.936], [3.752, 4.778, 13.441], [6.512, 10.108, 23.318], [9.175, 8.359, 22.215], [2.795, 6.614, 15.05], [0.839, 6.524, 18.144], [5.41, 2.708, 19.151], [5.036, 6.608, 21.934], [3.922, 4.859, 22.227], [2.51, 10.115, 21.741], [3.346, 3.098, 17.494], [6.09, 10.408, 18.183], [7.577, 0.179, 15.546], [5.881, 0.756, 14.051], [5.123, 5.166, 15.932], [0.896, 1.989, 13.547], [2.243, 2.87, 15.009], [1.13, 9.846, 16.402], [1.45, 1.957, 16.955], [1.478, 4.7, 19.611], [10.473, 8.515, 16.19], [9.144, 8.558, 20.066], [0.188, 0.772, 15.196], [9.188, 9.284, 14.714], [0.934, 3.324, 10.88], [7.206, 5.445, 17.098], [0.288, 0.151, 18.02], [1.275, 8.595, 19.403], [8.858, 1.299, 17.428]]}, "structure_after_r2SCAN": {"cell_angstrom": [10.5, 10.5, 29.0], "elements": "O O O O O O Si O Si Si Si O O O O O Si Si Si O O O O O O Si Si Si O O O Si O O O O Si O O O O Si O O O O Si Si O O Si Si O O Si O O O O O Si Si Si Si O O O Si O O O Si O O Hf O O Hf O Hf O O O Hf O Hf O O O O Hf O Hf Hf Hf Hf O O O O O O Hf O O O Hf O Hf O O O O Hf O O Hf Hf O O O Hf O O Hf O Hf O O O Hf Hf O O O Hf Hf O O O O Hf O O O O Y O Y O Li Y O O O O Y Li Y O O Y", "tags": "101110011011010001010010011000100001011110010000100011110011111001010101211122122221221112212111211211222111121122221212211221122111221221112221111111111111111111", "positions_angstrom": [[8.075, 2.64, 9.889], [5.072, 6.774, 6.549], [6.013, 5.624, 9.566], [7.934, 4.369, 11.735], [0.546, 8.31, 12.108], [7.881, 7.636, 6.211], [1.552, 8.604, 6.554], [5.726, 7.988, 10.791], [4.45, 5.256, 9.755], [4.148, 9.952, 6.386], [7.792, 0.12, 11.691], [3.716, 6.422, 10.591], [2.979, 3.093, 6.456], [4.931, 2.579, 13.072], [3.766, 5.393, 8.278], [9.77, 1.144, 8.643], [4.413, 2.364, 6.687], [4.264, 7.714, 11.394], [8.202, 1.289, 9.047], [4.403, 3.899, 10.61], [1.189, 4.68, 8.038], [5.832, 3.13, 6.379], [1.462, 0.254, 11.989], [2.469, 7.542, 7.418], [9.342, 5.638, 5.49], [0.747, 6.764, 11.674], [3.116, 10.417, 11.739], [9.357, 4.074, 5.937], [6.7, 7.83, 8.403], [0.802, 9.751, 7.418], [0.997, 6.577, 10.061], [0.252, 5.694, 8.899], [4.373, 0.968, 5.839], [9.897, 6.681, 7.898], [2.63, 5.498, 5.955], [8.078, 6.835, 10.484], [3.447, 0.871, 8.84], [10.061, 2.741, 11.771], [0.441, 9.735, 9.888], [7.693, 1.677, 12.232], [9.892, 6.017, 12.112], [7.42, 2.819, 6.659], [1.883, 1.278, 8.657], [2.422, 2.926, 11.857], [0.444, 3.66, 5.849], [4.423, 2.023, 8.276], [1.805, 4.212, 6.581], [0.62, 0.262, 8.657], [6.68, 9.839, 12.413], [3.784, 10.035, 7.979], [9.432, 7.019, 6.358], [6.34, 7.835, 6.826], [3.191, 8.891, 11.164], [9.695, 4.841, 9.791], [6.636, 7.092, 9.818], [1.864, 6.143, 12.599], [8.34, 2.939, 5.251], [7.462, 1.465, 7.592], [4.251, 7.314, 12.96], [3.671, 0.734, 10.431], [3.927, 3.42, 12.131], [8.824, 5.508, 11.026], [3.211, 6.154, 13.466], [3.541, 6.37, 7.004], [8.438, 3.956, 7.335], [7.767, 0.076, 10.03], [2.795, 9.296, 5.681], [8.49, 2.857, 11.456], [5.598, 9.187, 6.261], [9.364, 10.184, 12.097], [0.24, 7.899, 5.815], [0.287, 9.751, 11.471], [8.214, 3.355, 21.304], [4.042, 6.896, 17.669], [2.712, 6.923, 19.212], [8.148, 3.555, 17.159], [8.213, 10.356, 21.305], [4.375, 1.601, 21.802], [8.679, 1.604, 19.11], [1.71, 6.85, 22.897], [8.257, 1.603, 23.262], [10.742, 6.852, 21.503], [10.741, 3.352, 21.505], [7.739, 3.593, 19.15], [3.004, 5.101, 23.273], [1.71, 3.35, 22.897], [4.363, 5.333, 19.721], [4.127, 1.453, 19.632], [6.397, 7.427, 17.105], [8.257, 5.103, 23.26], [6.964, 3.35, 22.891], [4.245, 8.305, 19.741], [9.627, 5.102, 21.789], [3.388, 3.524, 19.228], [4.713, 7.135, 15.894], [8.095, 10.034, 19.243], [0.564, 1.601, 23.317], [10.735, 3.475, 16.856], [8.2, 7.94, 15.141], [5.818, 1.6, 23.323], [8.908, 9.669, 17.264], [3.431, 0.344, 17.378], [1.71, 10.35, 22.897], [0.563, 5.102, 23.319], [2.964, 6.854, 21.316], [7.0, 5.447, 18.712], [4.395, 3.592, 15.194], [9.514, 4.729, 19.608], [7.116, 9.18, 16.253], [10.74, 10.35, 21.506], [3.725, 0.125, 13.145], [9.45, 6.572, 17.392], [5.488, 10.351, 21.51], [6.964, 6.85, 22.89], [3.004, 1.604, 23.274], [5.817, 8.6, 23.322], [5.791, 7.02, 19.124], [9.627, 1.601, 21.79], [1.838, 2.184, 18.969], [2.962, 3.355, 21.314], [8.215, 6.855, 21.304], [10.688, 5.066, 18.074], [5.44, 1.993, 15.694], [3.005, 8.603, 23.271], [4.376, 8.6, 21.8], [6.859, 8.585, 19.51], [10.623, 8.439, 17.808], [5.817, 5.101, 23.322], [8.256, 8.602, 23.259], [5.264, 9.055, 15.325], [2.395, 0.214, 19.166], [5.153, 1.471, 17.711], [0.563, 8.6, 23.319], [5.488, 3.351, 21.51], [3.92, 4.735, 13.16], [6.964, 10.35, 22.892], [9.628, 8.601, 21.789], [3.04, 6.336, 15.02], [1.312, 6.763, 17.766], [5.874, 2.958, 18.772], [5.488, 6.85, 21.508], [4.375, 5.1, 21.801], [2.962, 10.357, 21.315], [3.704, 3.267, 17.16], [6.617, 10.671, 17.741], [7.753, 0.234, 15.076], [5.704, 0.54, 13.986], [5.56, 5.303, 15.493], [1.037, 2.17, 13.441], [2.555, 2.889, 14.763], [2.164, 9.718, 16.381], [1.77, 2.021, 16.73], [1.916, 4.898, 19.184], [11.209, 8.703, 15.848], [9.616, 8.814, 19.631], [0.114, 1.1, 15.043], [9.687, 9.429, 14.67], [1.032, 3.09, 10.64], [7.7, 5.712, 16.592], [0.821, 0.196, 17.714], [1.753, 8.761, 19.112], [9.134, 1.586, 16.845]]}, "run_times": ["melt and quench of 2 cells with the learned potential PET-MAD, 64 runs (162 atoms): 1,920 to 5,790 s each on 4 vCPUs (AMD EPYC, Intel Xeon).", "r²SCAN relaxation, 128 runs (162 atoms): 92 to 1,271 s each on 16 vCPUs (AMD EPYC, Intel Xeon).", "HSE06 single point, 4 runs (162 atoms): 438 to 804 s each on 16 vCPUs (AMD EPYC, Intel Xeon)."]}